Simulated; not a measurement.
{"formula": "Zr3Co2Zn9", "space_group": "Immm", "property": "plasma frequency and Fermi velocity", "method": {"name": "r²SCAN", "program": "The DFT code and BoltzTraP2 26.3.1", "known_error": "In our tests on 28 metals, its plasma frequencies missed the measured ones by 13% in the median and were mostly too high, most of all in the magnets Fe and FeSn, at 1.7 and 2.6 times the measured."}, "notes": ["BoltzTraP2 interpolated the bands from 1151 irreducible k-points. The sums over the Fermi surface are at 300 K, without spin–orbit coupling. The plasma frequency is Drude's, unscreened. All electrons are taken to have one mean free path λ, which isn't calculated. Correlations that make electrons heavier are left out.", "These are the figures of the magnetic order that is given, and can change much with that order.", "The remaining notes are on the crystal's structure and ground state.", "r²SCAN puts the magnetic metals Cr, Fe and Co too low in energy beside many of their compounds, so one that has been made can seem unstable, most of all where that element is among its competing phases.", "r²SCAN can give a metal moments that are too large, or that the real one lacks, and can choose the wrong order."], "caution": "The crystal's structure or ground state is in some doubt; see the notes after the results.", "values": {"plasma_frequency_eV": 3.25, "rms_fermi_velocity_1e5_m_per_s": 3.58, "resistivity_times_mean_free_path_1e-16_ohm_m2": 18.4, "lowest_plasma_frequency_eV": 2.55, "highest_plasma_frequency_eV": 3.55, "resistivity_times_mean_free_path_along_best_axis_1e-16_ohm_m2": 15.5, "resistivity_times_mean_free_path_along_worst_axis_1e-16_ohm_m2": 27.8, "spin_polarisation_of_current_percent": 37}, "structure": {"cell": {"a": 4.192, "b": 9.001, "c": 11.342}, "sites": [["Zr", "2a", 0, 0, 0], ["Zr", "4i", 0, 0, 0.3022], ["Co", "4h", 0, 0.1582, 0.5], ["Zn", "2d", 0.5, 0, 0.5], ["Zn", "8l", 0, 0.2771, 0.1313], ["Zn", "8l", 0, 0.3649, 0.3532]], "relaxed_in": "r²SCAN", "starting_structure": "a calculated one from the Alexandria database"}, "ground_state": {"method": "r²SCAN", "program": "dft", "energy_above_hull_meV_per_atom": 50, "magnetic_order": "ferromagnetic", "kind_of_order_is_decided_in_this_method": false}, "notes_on_the_results": {"notes": ["The plasma frequency is 3.55 eV along a, 3.53 along c and 2.55 along b, with a root mean square of 3.25.", "The resistivity times λ is 15.5 × 10⁻¹⁶ Ω m² along a, 16.0 along c and 27.8 along b, with a harmonic mean of 18.4.", "The mean plasma frequency is 2.68 eV for the majority spin and 1.83 eV for the minority spin, which add in squares. In these sums the two spins have 0.22 and 0.27 states per eV and atom, with root-mean-square velocities of 4.41 and 2.71 × 10⁵ m/s. With one relaxation time, the current's spin polarisation is 37%, in favour of the majority spin.", "The remaining notes are on the crystal's structure and ground state.", "The magnetic order is undecided, since the lowest states are too close to rank with confidence."]}, "run_times": {"this_property": ["r²SCAN single point with band energies, 8 runs (14 atoms, 576 k-points, spin-polarised): from 46 s (bands at 320 k-points) to 3.0 min (bands at 576 k-points) on 16 vCPUs, summing to 14 min.", "BoltzTraP2, band interpolation and Boltzmann transport, 4 runs (14 atoms, 15 bands): from 5 s (72 irreducible k-points) to 12 s (1,151 irreducible k-points) on 4 vCPUs (AMD EPYC), summing to 29 s.", "Together these used 3.7 vCPU-hours."]}}